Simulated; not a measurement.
{"material": "amorphous SiO₂/largely crystalline HfO₂ with an oxide layer of 75% Ga and 25% W", "family": "dipole layers between amorphous silica and largely crystalline hafnia", "design": {"dopant": "W", "codopant": "Ga", "share": 75}, "added_cations_1e14_per_cm2": {"Ga": 5.44, "W": 1.81}, "method": "Learned potentials made this structure. NEP89 quenched the two films, and PET-MAD relaxed them, and then, with every mass set to 25 u, melted the middle of the stack at 5000 K, held it at 3200 K for 4.5 ps, cooled it to 1400 K in 9 ps and then to 100 K, and relaxed it. r²SCAN at 500 eV (PAW, Γ point, dipole correction) then relaxed it for up to 12 steps, towards 0.12 eV/Å. Atoms tagged 0 stayed where the potentials put them, and those tagged 2 moved as one body. The undoped stacks' and crystalline oxides' values were calculated beforehand in the DFT code, with the same PAW files. A threshold shift is the vacuum step of a blank, which is the same stack with a layer of HfO₂, less this stack's.", "check_against_measurements": "This method missed its check: for six elements, differences between mean shifts were 0.32 V off, where 0.25 was allowed and predicting no change gives 0.44. That supports a large change's direction, and not its size. The other quantities are unchecked. No measured shift was compared for Ga. No measured shift was compared for W.", "limits": "There is no silicon channel, gate metal or fixed charge, and the layer was put at the interface by hand. The potentials have no explicit long-range electrostatics. PET-MAD's energies favour large dipoles more than r²SCAN's do, so it probably exaggerates differences between layers. The slab's free faces can set its gap. The melt's height is fixed by an assumed volume for each oxide, which the added thickness mostly repeats.", "note": "This is one small glass. Its step scatters from glass to glass by 0.6 to 1.2 V, depending on the layer, so only the mean of many is a prediction. A state's shares are as the DFT code divides it among the atoms, and another division would give other shares.", "zero_of_the_shifts": "The blank only adds HfO₂ to HfO₂, which should shift nothing, yet its vacuum step lies 0.26 ± 0.05 V from that of the stack with no layer, for an unknown cause. So the zero of these shifts is unsure by about that much, and those from the blank were mostly more negative than the measured ones.", "threshold_shift_of_all_cells_V": {"mean": 0.185, "standard_error": 0.071, "cells": 127, "mean_from_the_stack_with_no_layer": 0.453}, "r2SCAN": {"vacuum_step_hafnia_less_silica_eV": -1.081, "slab_gap_eV": 2.722, "highest_filled_state_shares": {"O": 0.95, "Si": 0.0, "Hf": 0.05, "W": 0.0, "Ga": 0.0}, "lowest_empty_state_shares": {"O": 0.38, "Si": 0.02, "Hf": 0.02, "W": 0.57, "Ga": 0.01}, "threshold_shift_V": -0.258, "largest_force_left_eV_per_angstrom": 0.862, "dopants": {"Ga": {"effective_coordination_number": 4.26, "oxygen_bond_angstrom": 1.889, "share_of_its_oxygens_on_Si": 0.35, "share_of_its_oxygens_on_Hf": 0.45}, "W": {"effective_coordination_number": 4.6, "oxygen_bond_angstrom": 1.834, "share_of_its_oxygens_on_Si": 0.4, "share_of_its_oxygens_on_Hf": 0.1}}, "Si_O_Si_bridges": 42, "oxygens_on_one_Si": 13, "O_O_bonds": 0}, "structure_from_the_learned_potentials": {"cell_angstrom": [10.5, 10.5, 30.0], "elements": "O Si O O O O Si O O O Si O O O Si O O Si O Si O Si O O O Si O Si Si O Si Si O O O O Si O O O O O Si O O O O O Si Si Si Si O O O O O O O O Si O O Si Si Si O O Si O Si O Hf O O O Hf Hf Hf O O O Hf Hf O O O Hf Hf O O Hf O O O O Hf O O Hf Hf Hf O O O O O O Hf O Hf O O O O O Hf O Hf Hf O Hf O Hf O O O O O O Hf O Hf O O O O O Hf Hf O O O O O W O O O O O O O Ga Ga Ga Ga O O W Ga O O Ga O O O", "tags": "10101111011001011011101010001011110111000010000100101010010000010110110022222221112212211212111112211222112221112121212121212121221122121211121111111111111111111111111", "positions_angstrom": [[7.976, 4.525, 15.512], [9.276, 6.598, 9.198], [0.971, 9.451, 10.714], [2.996, 5.014, 5.481], [6.68, 2.111, 14.991], [9.306, 10.142, 11.988], [8.85, 5.728, 14.839], [7.396, 1.609, 11.655], [1.563, 6.036, 7.212], [8.723, 6.237, 10.68], [0.293, 0.161, 11.64], [9.256, 2.443, 7.765], [2.486, 1.594, 9.205], [2.962, 0.587, 11.644], [8.118, 1.306, 7.654], [6.822, 9.915, 10.935], [2.707, 6.979, 10.33], [5.619, 5.34, 8.752], [4.418, 0.431, 13.658], [3.505, 0.692, 10.164], [9.839, 0.097, 15.125], [3.418, 9.474, 7.735], [2.074, 4.741, 13.784], [8.483, 7.932, 8.679], [2.679, 2.315, 13.546], [4.455, 5.193, 6.184], [5.246, 6.572, 5.821], [1.819, 4.564, 6.548], [2.701, 0.716, 13.316], [4.248, 5.209, 7.842], [0.787, 10.039, 15.474], [0.482, 3.173, 10.645], [10.402, 5.935, 15.378], [9.652, 3.899, 11.296], [0.328, 7.123, 9.144], [5.416, 6.419, 12.828], [7.773, 0.067, 12.119], [1.835, 3.636, 11.392], [0.644, 3.569, 9.052], [4.739, 2.2, 7.898], [10.146, 8.079, 6.77], [4.772, 8.794, 7.159], [8.566, 5.017, 11.759], [6.522, 4.073, 8.233], [7.016, 1.912, 6.62], [3.622, 9.763, 9.338], [6.17, 6.789, 8.28], [4.986, 1.338, 10.324], [5.922, 2.996, 7.142], [5.887, 7.631, 6.906], [6.532, 0.963, 10.401], [8.675, 8.676, 7.254], [1.118, 0.124, 13.035], [8.685, 10.321, 7.303], [0.231, 1.572, 10.871], [0.257, 4.085, 6.445], [2.465, 3.141, 7.069], [8.94, 5.585, 13.246], [2.119, 8.528, 7.588], [7.323, 1.287, 9.069], [10.026, 3.853, 7.899], [3.101, 0.407, 7.002], [5.366, 3.873, 5.882], [5.478, 5.104, 11.891], [0.922, 7.451, 7.651], [7.474, 3.075, 16.142], [7.024, 4.523, 11.918], [9.201, 5.213, 8.299], [2.74, 3.729, 12.752], [5.272, 5.374, 10.303], [3.167, 1.871, 7.75], [7.318, 8.254, 6.416], [9.775, 2.401, 22.99], [8.42, 9.405, 24.45], [3.169, 5.901, 24.46], [8.42, 5.9, 24.451], [9.788, 5.9, 22.983], [7.118, 4.148, 24.089], [9.788, 9.402, 22.981], [9.67, 5.716, 20.787], [4.724, 0.918, 16.174], [0.175, 7.456, 18.284], [1.873, 7.65, 24.09], [7.125, 7.651, 24.081], [1.943, 9.04, 19.925], [8.361, 0.665, 22.5], [5.97, 2.403, 24.518], [0.305, 2.403, 18.532], [0.432, 5.652, 19.201], [3.112, 4.143, 22.509], [4.185, 3.926, 18.714], [1.865, 0.653, 24.097], [1.765, 5.584, 17.462], [4.32, 9.387, 20.869], [6.987, 2.603, 20.482], [6.42, 3.357, 17.386], [5.61, 5.545, 18.06], [0.717, 2.401, 24.519], [5.64, 4.148, 22.705], [5.624, 2.187, 19.078], [3.177, 4.292, 20.469], [4.535, 5.901, 22.987], [0.392, 4.148, 22.707], [5.98, 5.906, 24.51], [9.416, 0.831, 18.603], [9.556, 2.411, 20.736], [3.124, 7.653, 22.505], [5.639, 0.655, 22.705], [4.523, 2.402, 22.996], [1.465, 3.741, 19.572], [3.013, 0.399, 20.433], [4.413, 5.85, 20.923], [5.981, 9.399, 24.511], [2.282, 0.168, 15.002], [5.65, 7.652, 22.693], [1.284, 0.931, 19.555], [7.118, 0.654, 24.088], [6.72, 0.561, 19.087], [4.535, 9.403, 22.989], [0.116, 9.553, 18.998], [3.161, 2.404, 24.478], [3.375, 7.611, 20.38], [8.362, 4.142, 22.501], [8.347, 4.201, 20.364], [0.728, 5.904, 24.514], [3.225, 9.026, 17.184], [3.169, 9.404, 24.461], [4.13, 2.362, 20.818], [0.391, 0.655, 22.706], [3.11, 0.665, 22.51], [3.027, 7.089, 16.844], [4.11, 6.911, 18.599], [1.867, 4.148, 24.096], [8.412, 2.403, 24.469], [3.012, 7.093, 14.809], [0.402, 7.652, 22.696], [0.833, 8.387, 15.506], [8.375, 7.653, 22.496], [8.252, 0.835, 20.34], [2.993, 0.458, 17.052], [9.521, 9.67, 20.659], [0.727, 9.398, 24.512], [1.967, 6.098, 20.382], [1.971, 2.521, 17.176], [6.887, 5.164, 19.498], [1.998, 8.053, 11.434], [8.74, 2.193, 16.594], [6.415, 7.03, 17.167], [7.162, 10.33, 13.573], [9.607, 4.118, 18.645], [3.983, 0.913, 18.756], [7.05, 10.104, 16.146], [0.96, 10.472, 17.108], [8.769, 0.31, 16.656], [1.372, 6.325, 14.211], [6.847, 8.245, 15.966], [4.444, 7.632, 13.728], [0.959, 7.131, 12.576], [3.351, 8.555, 12.503], [5.844, 0.434, 14.808], [9.925, 7.707, 16.525], [4.172, 5.285, 16.499], [8.372, 7.247, 15.369], [2.917, 4.104, 17.233], [4.3, 4.071, 12.358], [9.128, 9.128, 17.44], [5.443, 8.752, 14.825]]}, "structure_after_r2SCAN": {"cell_angstrom": [10.5, 10.5, 30.0], "elements": "O Si O O O O Si O O O Si O O O Si O O Si O Si O Si O O O Si O Si Si O Si Si O O O O Si O O O O O Si O O O O O Si Si Si Si O O O O O O O O Si O O Si Si Si O O Si O Si O Hf O O O Hf Hf Hf O O O Hf Hf O O O Hf Hf O O Hf O O O O Hf O O Hf Hf Hf O O O O O O Hf O Hf O O O O O Hf O Hf Hf O Hf O Hf O O O O O O Hf O Hf O O O O O Hf Hf O O O O O W O O O O O O O Ga Ga Ga Ga O O W Ga O O Ga O O O", "tags": "10101111011001011011101010001011110111000010000100101010010000010110110022222221112212211212111112211222112221112121212121212121221122121211121111111111111111111111111", "positions_angstrom": [[8.091, 4.293, 15.496], [9.276, 6.598, 9.198], [1.054, 9.418, 10.653], [2.996, 5.014, 5.481], [6.831, 1.912, 14.861], [9.379, 10.053, 11.861], [8.931, 5.53, 14.823], [7.436, 1.519, 11.661], [1.563, 6.036, 7.212], [8.739, 6.206, 10.68], [0.365, 0.107, 11.586], [9.256, 2.443, 7.765], [2.486, 1.594, 9.205], [2.981, 0.556, 11.616], [8.118, 1.306, 7.654], [6.858, 9.86, 10.859], [2.794, 6.955, 10.106], [5.619, 5.34, 8.752], [4.564, 0.409, 13.525], [3.525, 0.696, 10.146], [10.015, -0.082, 15.078], [3.418, 9.474, 7.735], [2.051, 4.66, 13.798], [8.483, 7.932, 8.679], [2.752, 2.234, 13.56], [4.455, 5.193, 6.184], [5.246, 6.572, 5.821], [1.819, 4.564, 6.548], [2.782, 0.638, 13.275], [4.248, 5.209, 7.842], [0.951, 9.79, 15.271], [0.519, 3.132, 10.637], [10.48, 5.755, 15.362], [9.676, 3.84, 11.259], [0.328, 7.123, 9.144], [5.556, 6.37, 12.759], [7.85, -0.039, 12.04], [1.87, 3.566, 11.404], [0.644, 3.569, 9.052], [4.739, 2.2, 7.898], [10.146, 8.079, 6.77], [4.772, 8.794, 7.159], [8.591, 4.947, 11.724], [6.522, 4.073, 8.233], [7.016, 1.912, 6.62], [3.622, 9.763, 9.338], [6.17, 6.789, 8.28], [5.011, 1.32, 10.329], [5.922, 2.996, 7.142], [5.887, 7.631, 6.906], [6.552, 0.925, 10.401], [8.675, 8.676, 7.254], [1.16, 0.078, 13.008], [8.685, 10.321, 7.303], [0.277, 1.528, 10.841], [0.257, 4.085, 6.445], [2.465, 3.141, 7.069], [8.979, 5.454, 13.227], [2.119, 8.528, 7.588], [7.323, 1.287, 9.069], [10.026, 3.853, 7.899], [3.101, 0.407, 7.002], [5.366, 3.873, 5.882], [5.522, 5.029, 11.869], [0.922, 7.451, 7.651], [7.657, 2.783, 16.022], [7.057, 4.426, 11.855], [9.201, 5.213, 8.299], [2.763, 3.668, 12.779], [5.27, 5.327, 10.295], [3.167, 1.871, 7.75], [7.318, 8.254, 6.416], [10.158, 2.079, 22.835], [8.803, 9.082, 24.296], [3.552, 5.578, 24.306], [8.802, 5.578, 24.297], [10.17, 5.577, 22.828], [7.501, 3.826, 23.935], [10.17, 9.08, 22.827], [10.051, 5.404, 20.634], [4.883, 0.697, 16.082], [0.42, 7.164, 18.157], [2.256, 7.328, 23.936], [7.507, 7.329, 23.927], [2.291, 8.687, 19.773], [8.744, 0.342, 22.345], [6.353, 2.08, 24.364], [0.602, 2.11, 18.505], [0.816, 5.374, 19.02], [3.494, 3.821, 22.354], [4.517, 3.59, 18.571], [2.248, 0.33, 23.943], [2.21, 5.355, 17.334], [4.672, 9.055, 20.718], [7.36, 2.357, 20.245], [6.633, 2.995, 17.294], [5.906, 5.054, 17.812], [1.1, 2.079, 24.365], [6.023, 3.826, 22.551], [5.904, 1.803, 18.975], [3.537, 3.993, 20.324], [4.918, 5.579, 22.833], [0.774, 3.826, 22.552], [6.362, 5.584, 24.355], [9.721, 0.523, 18.45], [9.941, 2.119, 20.542], [3.507, 7.331, 22.351], [6.022, 0.333, 22.551], [4.906, 2.08, 22.842], [1.814, 3.433, 19.461], [3.321, 0.015, 20.304], [4.797, 5.51, 20.802], [6.364, 9.077, 24.357], [2.484, -0.105, 14.862], [6.033, 7.33, 22.539], [1.629, 0.536, 19.336], [7.501, 0.331, 23.934], [7.016, 0.187, 19.048], [4.918, 9.08, 22.835], [0.422, 9.209, 18.842], [3.544, 2.082, 24.324], [3.754, 7.264, 20.217], [8.745, 3.82, 22.346], [8.702, 3.952, 20.16], [1.111, 5.582, 24.359], [3.598, 8.647, 17.084], [3.552, 9.082, 24.307], [4.512, 2.028, 20.668], [0.774, 0.333, 22.552], [3.493, 0.342, 22.356], [3.698, 6.706, 16.609], [4.497, 6.422, 18.532], [2.249, 3.826, 23.942], [8.794, 2.08, 24.314], [3.198, 6.952, 14.676], [0.785, 7.329, 22.542], [0.84, 8.144, 15.133], [8.758, 7.331, 22.342], [8.595, 0.527, 20.202], [3.204, 0.05, 16.976], [9.866, 9.37, 20.522], [1.11, 9.076, 24.358], [2.336, 5.783, 20.238], [2.189, 2.166, 17.092], [7.367, 4.988, 19.119], [2.088, 7.973, 11.268], [8.893, 1.901, 16.486], [5.921, 6.628, 16.453], [7.326, 10.127, 13.501], [9.965, 3.855, 18.479], [4.274, 0.528, 18.631], [7.179, 9.854, 16.062], [1.229, 9.967, 16.922], [8.923, 0.018, 16.579], [1.471, 6.327, 14.159], [6.877, 8.04, 15.756], [4.517, 7.587, 13.547], [1.118, 6.99, 12.408], [3.439, 8.501, 12.334], [5.954, 0.258, 14.676], [10.119, 7.44, 16.417], [4.478, 4.686, 16.248], [8.411, 7.01, 15.382], [3.145, 3.727, 17.046], [4.316, 4.048, 12.37], [9.329, 8.829, 17.35], [5.506, 8.712, 14.632]]}, "run_times": ["melt and quench of 2 cells with the learned potential PET-MAD, 64 runs (167 atoms): 2,090 to 6,713 s each on 4 vCPUs (AMD EPYC, Intel Xeon).", "r²SCAN relaxation, 127 runs (167 atoms): 114 to 1,337 s each on 16 vCPUs (AMD EPYC, Intel Xeon).", "HSE06 single point, 4 runs (167 atoms): 432 to 1,443 s each on 16 vCPUs (AMD EPYC, Intel Xeon)."]}